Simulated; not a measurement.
{"formula": "ScAs3O9", "space_group": "Cc", "property": "spin–orbit splittings at the band edges", "method": {"name": "r²SCAN with spin–orbit coupling", "program": "dft", "known_error": "In our tests on 11 semiconductors with no atom heavier than tellurium, r²SCAN's split-off energies were typically 5% under the measured ones (in Carrier and Wei, arXiv:cond-mat/0403409), while its gaps are usually too narrow, and its spin splittings have had only one test against measurement (Sakano et al., arXiv:1205.3005)."}, "notes": ["The bands, and so the gap, were made self-consistent with spin–orbit coupling, with no atom moved.", "Coordinates of k are in the reciprocal axes of the conventional cell.", "The remaining notes are on the crystal's structure and ground state.", "The gap in r²SCAN is typically 20 to 30% too narrow, by our tests."], "structure": {"cell": {"a": 14.098, "b": 6.803, "c": 10.083, "beta": 127.53}, "sites": [["Sc", "4a", 0, 0.2323, 0], ["As", "4a", 0.1373, 0.107, 0.8233], ["As", "4a", 0.2382, 0.4435, 0.7203], ["As", "4a", 0.3606, 0.0791, 0.6731], ["O", "4a", 0.0259, 0.1107, 0.8338], ["O", "4a", 0.1296, 0.0526, 0.1952], ["O", "4a", 0.1483, 0.3425, 0.7673], ["O", "4a", 0.1521, 0.3935, 0.0761], ["O", "4a", 0.2519, 0.2579, 0.6124], ["O", "4a", 0.2784, 0.0954, 0.0162], ["O", "4a", 0.3664, 0.488, 0.3941], ["O", "4a", 0.4019, 0.0255, 0.3474], ["O", "4a", 0.4621, 0.1721, 0.6605]], "relaxed_in": "r²SCAN", "starting_structure": "a calculated one from the Alexandria database"}, "values": {"r²SCAN_gap_without_the_coupling_eV": 4.15, "r²SCAN_gap_with_the_coupling_eV": 4.15, "valence_top_at": "near k = (0.5, 0, −0.58)", "conduction_bottom_at": "Γ", "valence_spin_splitting_meV": 0, "conduction_spin_splitting_meV": 0, "conduction_spin_splitting_coefficient_α_eV_Å": "under 0.05"}, "ground_state": {"method": "r²SCAN", "program": "dft", "energy_above_hull_meV_per_atom": 20, "magnetic_order": "none"}, "notes_on_the_results": {"notes": ["Without the coupling, neither edge is a threefold level that lies clear of the other bands, so no split-off energy is given.", "Spins at the valence edge: the band's two branches lie within 1 meV of each other. The edge is a valley away from the k-points at which time reversal makes them meet, so it has no linear coefficient.", "Spins at the conduction edge: the band's two branches lie within 1 meV of each other. Near Γ they have no splitting that is linear in k, or one with a coefficient under 0.05 eV Å."]}, "run_times": {"this_property": ["r²SCAN+SOC single point with band energies (26 atoms, 30 k-points, with a search for the band edges over many further k-points): 1.7 min on 16 vCPUs (AMD EPYC)."]}}